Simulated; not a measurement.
{"title": "Diffusion of Y through Rh, by vacancies", "series": ["Guests in Rh, on the host's site", "Y in elemental metals, on the host's site"], "method": "Plane-wave PAW DFT in our DFT code, in a neutral periodic cell of the ideal crystal, of fixed size, at 0 K, with no zero-point energy or spin–orbit coupling. The learned potential PET-OMat-S 1.0 proposed starting structures, and gives none of the values. r²SCAN relaxed them with quicker settings: a 2×2×2 k-mesh, a smearing of 0.2 eV, coarser grids, larger cores for a host's late metals, and plane waves that fade out around 390 eV. r²SCAN's energies are single points at those structures, on a 6×6×6 mesh (interpolated from a coarser one) with that cutoff at 450 eV and a search for lower electronic and magnetic states, and are extrapolated from a smearing of 0.1 eV to none. PBEsol, RPBE and optB86b-vdW gave single points on the coarse mesh, with spin only where r²SCAN has moments and with those structures stretched to each one's own lattice, and take r²SCAN's correction for the mesh.", "search": "The potential found 3 forms and tried 24 paths between them. r²SCAN then made 4 relaxations, screened the saddles that could matter by single points, and made 3 climbing-image elastic bands, from bent starts. No saddle's vibrations were calculated. The search allows one vacancy, within 4.9 Å of the guest, and at most one host atom on a wrong site, so it leaves out clusters of vacancies. This is diffusion through the perfect lattice, while in a real film grain boundaries are often much faster.", "definitions": "The migration barrier is the highest saddle of the lowest path found on which the guest can travel without end, over the defect's lowest form. The pair has to travel as a whole, so the vacancy must also get round the guest, or leave it and come back. A binding energy is positive where the two attract. The activation energies are the highest saddle over the lone guest on its site, with and without the cost of making the vacancy, and hold at low temperature while few guests are paired. But where a vacancy costs less than the binding energy, most guests on these sites are paired in equilibrium, so the one with equilibrium vacancies counts from the pair, and equals the migration barrier. Clusters aren't allowed for. A guest that prefers another sort of site has to pay that difference too. A removed host atom joins the host. A relaxation volume is by how much the defect would swell a free crystal, and directions are on the conventional cell's three axes.", "known_errors": "Against measurements, the main method's activation energies were 7% off on average (0.23 eV, and at worst 32% too low, for Pt in Pt) for self-diffusion in 9 metals, and 6% off on average (0.22 eV, and at worst 17% too high, for Al in Zr) for 14 solutes in Ni, W, Ti and Zr. Differences between guests in one host were off by 0.28 eV, which is 74% of their mean size, and 10 of the 11 over 0.3 eV had the right sign. That misses our mark for the differences. The barrier wasn't checked apart from the other terms. In tests, a final mesh 1.6 times as dense moved 9 barriers by 0.01 eV on average (0.4% of their size, and 0.03 eV at most), and 21 vacancies' formation energies by 0.03 eV on average (1.4% of their size, and 0.13 eV at most). Cells of twice the size moved 14 barriers by 0.09 eV on average (3.0% of their size, and 0.39 eV at most), and 12 vacancies' formation energies by 0.07 eV on average (2.3% of their size, and 0.29 eV at most). VASP in our DFT code's place moved 7 barriers by 0.01 eV on average (0.3% of their size, and 0.02 eV at most), and 4 vacancies' formation energies by 0.01 eV on average (0.3% of their size, and 0.02 eV at most). The search can miss a lower path or form. Of 53 routes that a test searched again, twice as hard and with other potentials, 4 ended with a saddle or a resting form over 0.1 eV lower, and 2 with one that much higher, by up to 23% of the barrier. Binding energies are less sure in proportion. The denser mesh moved 7 of them by 0.03 eV on average (9% of their size, and 0.06 eV at most), and the larger cells moved 10 by 0.04 eV (10%, and 0.14 eV at most).", "host": {"name": "Rh", "structure": "face-centred cubic", "space_group": "Fm-3m (225)", "r²SCAN lattice constants, Å": [3.801, 3.801, 3.801], "r²SCAN bulk modulus, GPa": 280, "supercell": "108 sites, at least 11.4 Å from their images"}, "values": {"migration barrier, eV": {"r²SCAN": 1.8, "PBEsol": 1.98, "RPBE": 1.65, "optB86b-vdW": 1.81}, "vacancy's formation energy, eV": {"r²SCAN": 1.84, "PBEsol": 2.17, "RPBE": 1.76, "optB86b-vdW": 2.04}, "activation energy with equilibrium vacancies, eV": {"r²SCAN": 3.14, "PBEsol": 3.59, "RPBE": 2.91, "optB86b-vdW": 3.34}, "binding energy of the lowest pair, eV": {"r²SCAN": 0.5, "PBEsol": 0.56, "RPBE": 0.5, "optB86b-vdW": 0.51}, "activation energy at a fixed concentration of vacancies, eV": {"r²SCAN": 1.29, "PBEsol": 1.43, "RPBE": 1.15, "optB86b-vdW": 1.3}, "r²SCAN binding energy of a pair 4.66 Å apart, partly with the quicker settings, eV": 0.01, "the path's highest hop that moves the guest": {"in which": "the guest moves 2.05 Å", "its top over the lowest pair, eV": {"r²SCAN": 0.45, "PBEsol": 0.41, "RPBE": 0.39, "optB86b-vdW": 0.44}}, "directions": "That barrier is for travel in all three dimensions.", "agreement": "r²SCAN, PBEsol, RPBE and optB86b-vdW put the migration barrier from 1.65 to 1.98 eV, a spread of 18% of r²SCAN's value."}, "rates": {"about": "Each is log₁₀ of a rate in s⁻¹, as ν exp(−E/kT) with that functional's energy. ν is 3.5 THz, the frequency in a sine-shaped well of the limiting hop's r²SCAN height, length and mass. That leaves out the entropy and the number of equivalent hops, which can add two or more decades, and an error of 0.1 eV is 0.75 decades at 400 °C.", "one pair's passages over the highest saddle": {"100 °C": {"r²SCAN": -11.8, "PBEsol": -14.2, "RPBE": -9.8, "optB86b-vdW": -11.9}, "400 °C": {"r²SCAN": -0.9, "PBEsol": -2.3, "RPBE": 0.2, "optB86b-vdW": -1.0}, "800 °C": {"r²SCAN": 4.1, "PBEsol": 3.2, "RPBE": 4.8, "optB86b-vdW": 4.1}}, "one guest atom's, with equilibrium vacancies": {"100 °C": {"r²SCAN": -29.9, "PBEsol": -36.0, "RPBE": -26.7, "optB86b-vdW": -32.6}, "400 °C": {"r²SCAN": -11.0, "PBEsol": -14.4, "RPBE": -9.2, "optB86b-vdW": -12.5}, "800 °C": {"r²SCAN": -2.2, "PBEsol": -4.3, "RPBE": -1.1, "optB86b-vdW": -3.1}}}, "the lowest form, in r²SCAN": {"form": "The guest is on a site of Rh, 0.32 Å from its centre. Empty site: Rh (2.4 Å from the guest).", "guest's nearest atoms' distances, Å": {"Rh": [2.67, 2.68, 2.68, 2.68, 2.77, 2.77, 2.88, 2.88, 2.88, 2.88, 3.0]}, "guest's Bader charge, e": 1.62, "guest's Bader volume, Å³": 12.5, "guest's moment, μB": 0.0, "relaxation volume, Å³": 4.6, "atoms around the guest (x y z from it, Å)": "Rh 0.23 -1.74 2.02; Rh 0.23 -1.74 -2.02; Rh -1.74 0.23 -2.02; Rh -1.74 0.23 2.02; Rh -1.72 2.18 0.00; Rh 2.18 -1.72 0.00; Rh 0.22 2.15 1.91; Rh 2.15 0.22 1.91; Rh 0.22 2.14 -1.92; Rh 2.15 0.22 -1.92; Rh 2.12 2.12 0.00"}, "the highest saddle, in r²SCAN": {"on a hop in which": "an atom of Rh moves 2.55 Å", "that atom's nearest atoms' distances, Å": {"Rh": [2.45, 2.47, 2.48, 2.48, 2.88, 2.92, 2.94, 2.96]}, "guest's nearest atoms' distances, Å": {"Rh": [2.67, 2.67, 2.68, 2.7, 2.78, 2.78, 2.87, 2.87, 2.88, 2.89, 2.98, 3.23]}, "guest's Bader charge, e": 1.62, "guest's Bader volume, Å³": 12.2, "guest's moment, μB": 0.0, "relaxation volume, Å³": 7.4, "atoms around the guest (x y z from it, Å)": "Rh 2.01 -1.74 0.23; Rh -2.00 0.16 -1.76; Rh 2.01 0.22 -1.76; Rh -2.05 -1.72 0.36; Rh -0.01 2.16 -1.74; Rh 0.00 -1.72 2.18; Rh 1.91 0.21 2.13; Rh 1.91 2.14 0.20; Rh -1.93 2.13 0.19; Rh -1.93 0.22 2.14; Rh -0.01 2.11 2.09; Rh -0.98 -2.58 -1.69"}, "path": {"about": "Energies here are r²SCAN's with the quicker settings, over form A, which is the lowest with the final ones. These hops can be repeated without end, and each round advances the guest by 1.34 Å along [0 1 1] on average.", "forms": {"A": {"energy, eV": 0.0, "form": "The guest is on a site of Rh, 0.32 Å from its centre. Empty site: Rh (2.4 Å from the guest)."}, "B": {"energy, eV": 0.49, "form": "The guest is on a site of Rh, 0.02 Å from its centre. Empty site: Rh (4.6 Å from the guest)."}}, "hops": [{"from": "A", "to": "B", "in which": "an atom of Rh moves 2.55 Å", "top, eV": 1.67}, {"from": "B", "to": "A", "in which": "an atom of Rh moves 2.55 Å", "top, eV": 1.67}, {"from": "A", "to": "A", "in which": "the guest moves 2.05 Å", "top, eV": 0.47}]}, "run_times": ["r²SCAN relaxation of the perfect supercell, in our DFT code (108 atoms): 53 s on 16 vCPUs (AMD EPYC).", "r²SCAN single points at the full cutoff, on the fine mesh with a search for lower electronic states, and on the coarse mesh, in our DFT code, 2 runs (107 to 108 atoms): 690 to 825 s each on 16 vCPUs (AMD EPYC).", "single points in PBEsol, RPBE, optB86b-vdW, in our DFT code, 2 runs (107 to 108 atoms): 174 to 183 s each on 8 vCPUs (AMD EPYC).", "relaxations of a reference crystal or molecule in each functional, in our DFT code, 4 runs (1 to 2 atoms): 6 to 14 s each on 8 vCPUs (AMD EPYC).", "a search for forms and paths with the learned potential PET-OMat-S 1.0, which only proposes structures (107 atoms): 268 s on 8 vCPUs (AMD EPYC).", "a stretch of the search for the lowest path, which is many r²SCAN relaxations and elastic bands, in our DFT code (107 atoms): 54 s on one H100.", "r²SCAN single points at the full cutoff, on the fine mesh with a search for lower electronic states, and on the coarse mesh, in our DFT code, 4 runs (107 to 108 atoms): 36 to 43 s each on one H100.", "single points in PBEsol, RPBE, optB86b-vdW, in our DFT code, 2 runs (107 to 108 atoms): 12 to 22 s each on one H100.", "a search for single sites' forms with the learned potential PET-OMat-S 1.0, which only proposes structures, 2 runs (107 to 108 atoms): 73 to 76 s each on 4 vCPUs (AMD EPYC, Intel Xeon).", "r²SCAN relaxations of one site, in our DFT code, 2 runs (107 to 108 atoms): 56 to 68 s each on 8 vCPUs (AMD EPYC)."]}